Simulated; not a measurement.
{"material": "amorphous SrTiO₃", "defect": "As in place of Ti", "method": "These results are calculated by density functional theory, in the hybrid HSE06 unless a key names another functional. The film is modelled by 6 periodic cells, with no surface, which were chosen from 8 for a low energy and a wide gap. First the learned potential PET-MAD-S 1.6 quenched them from the melt at about 60 K/ps, with springs to keep hot anions from pairing. r²SCAN then aged each by keeping whichever of over 100 local disturbances lowered it, and r²SCAN+rVV10 relaxed it to zero stress. Plain r²SCAN then relaxed its atoms once more. Each site is a random Ti atom of a cell. The film only relaxes about the defect, and isn't melted or annealed with it, so an impurity that was there during growth may be bonded otherwise. Our plane-wave PAW DFT code relaxed each charge at fixed volume and spin, first in r²SCAN (500 eV) from distorted starts and from the neighbouring charges' structures, and then in HSE06 (450 eV) from the best of those, at Γ. Spin–orbit coupling and zero-point motion are left out. Charged cells have Kumagai and Oba's correction, and vertical levels that of Gake et al., both in our own code, with the film's dielectric constants from perturbation theory in r²SCAN, at Γ in one to three of its cells.", "known_error": "In our tests, mostly on vacancies, H and main-group guests in oxides and nitrides, a site's thermodynamic level in HSE06 moved by 0.05 eV in VASP at the same structures (root mean square), by 0.2 in a cell four times as large, and by 0.2 with 60% more starts, which moved a mean of six sites by 0.1. Most hardly moved, and a few by 1 eV or more. Those starts moved HSE06's vertical levels by 0.4 eV, and formation energies in both HSE06 and r²SCAN by 0.2, apart from two sites in Si₃N₄. Where we compared them, HSE06's gaps of such cells lay from about 1.5 eV under measured ones (SiO₂ and AlN) to about 1 over (Nb₂O₅), so whether a level near an edge is in a real film's gap isn't settled.", "check_against_measurements": "In HSE06, eleven vertical levels in amorphous oxides were 0.9 eV from measured absorption, photoemission and detrapping energies (root mean square), which misses our bar of 0.6, though an absorption also has the attraction that these leave out. The error in a change was 1.2 eV, against 2.1 for predicting none. HSE06's thermodynamic levels in two silicate glasses failed against redox potentials in melts: under 80% of pairs were in order, and changes were worse than predicting none. A melt compensates each charge and these cells don't, and the errors follow the defect's charge, by about 1 eV for each unit.", "definitions": "A level is the Fermi level at which two relaxed charges are equal in energy, whatever barrier lies between them. A vertical level keeps the atoms of its first charge, and has no attraction between electron and hole. Each method's edges are its own highest filled and lowest empty levels of the same cell with nothing added. They can be tail states, and they and the film's own traps can lie on the miscoordinated atoms that a fast quench leaves. U is the level at which a charge gains an electron less that at which it loses one. It is given only at sites where every carrier is on or beside the defect, and the spin on the As changes in both steps with no bond between anions made or broken, so its mean needn't be the difference of the mean levels. A carrier counts as spread if under about half of it lies in a sphere of 15 atoms' volume. So small a cell can't hold a shallow, hydrogen-like state. A state with no unpaired electron is spin-restricted. Each method has its own state of each charge, which is the lowest that it found, except that one with a spread carrier has to be 0.7 eV lower to count, and one with a carrier trapped elsewhere 0.5 eV. Charges that weren't tried can be lower, as the film itself can trap further carriers. A bond is any contact within 0.45 Å of the covalent radii's sum that no third atom bridges at over 80°. Formation energies have the Fermi level at the method's own valence edge, and exchange atoms with black As and ω-Ti. They leave out what the glass itself gained, where undoing the defect shows a gain. If the As held all the change, its formal valence would be the charge plus 4. An atom's spin or share is that in its Voronoi cell.", "charges_tried": ["+1", "0", "−1"], "site": "3 of 6", "place_angstrom": [9.67, 2.36, 10.08], "bonds_of_the_Ti_that_was_there_in_r2scan": "O at 1.78, O at 1.89, O at 1.93, O at 1.95, O at 1.98 Å", "the_host_cells_atoms_by_number_of_bonds_in_r2scan": {"O": {"3": 5, "4": 50, "5": 7, "6": 1}, "Sr": {"6": 7, "7": 8, "8": 5, "9": 1}, "Ti": {"4": 3, "5": 11, "6": 7}}, "structure_before_relaxing_made_from_the_r2scan_host": {"lattice_angstrom": [[11.276, 0.061, 0.362], [0.058, 11.04, -0.125], [0.376, -0.13, 12.025]], "positions_angstrom": {"O1": [2.14, 9.88, 2.9], "O2": [3.63, 4.56, 11.23], "O3": [3.22, 4.97, 8.41], "O4": [2.1, 11.0, 0.43], "O5": [11.29, 9.67, 11.74], "O6": [5.73, 1.64, 10.66], "O7": [7.1, 1.14, 0.83], "O8": [6.98, 6.11, 3.68], "O9": [2.59, 9.4, 5.46], "O10": [4.28, 10.55, 9.58], "O11": [4.63, 5.08, 3.17], "O12": [5.54, 3.71, 0.81], "O13": [1.53, 6.75, 10.02], "O14": [5.35, 9.68, 12.7], "O15": [8.97, 7.04, 8.96], "O16": [0.37, 9.31, 8.55], "O17": [8.07, 4.92, 1.52], "O18": [10.39, 0.98, 8.86], "O19": [9.94, 7.05, 2.75], "O20": [-0.15, 11.78, 5.2], "O21": [0.63, 2.52, 0.6], "O22": [6.67, 8.73, 8.62], "O23": [0.37, 2.01, 3.26], "O24": [2.42, 8.28, 0.55], "O25": [10.29, 5.78, 11.93], "O26": [4.2, 2.72, 5.02], "O27": [6.93, 2.51, 6.36], "O28": [7.71, 4.92, 7.4], "O29": [10.54, 0.25, 1.98], "O30": [6.43, 3.23, 3.22], "O31": [10.13, 1.13, 11.49], "O32": [0.64, 5.27, 1.4], "O33": [10.93, 3.56, 9.68], "O34": [10.04, 6.41, 5.45], "O35": [6.11, 11.62, 7.82], "O36": [1.06, 6.45, 7.1], "O37": [7.2, 9.19, 2.48], "O38": [3.29, 2.39, 9.82], "O39": [5.06, 2.98, 8.04], "O40": [6.09, 7.84, 5.69], "O41": [0.86, 4.46, 4.18], "O42": [3.58, 0.94, 7.33], "O43": [8.44, 3.21, 11.34], "O44": [5.76, 6.49, 1.13], "O45": [10.09, 4.33, 3.09], "O46": [8.73, 1.11, 3.95], "O47": [5.36, 5.22, 5.94], "O48": [4.18, 8.35, 2.67], "O49": [6.08, 4.64, 9.6], "O50": [1.18, 0.4, 10.26], "O51": [10.3, 9.67, 4.11], "O52": [8.26, 2.51, 8.84], "O53": [4.23, 1.44, 2.59], "O54": [9.02, 9.31, 6.89], "O55": [5.28, 0.24, 5.3], "O56": [1.52, 2.73, 6.12], "O57": [1.11, 7.37, 3.73], "O58": [2.7, 3.57, 2.29], "O59": [9.91, 3.28, 6.23], "O60": [3.58, 7.83, 8.31], "O61": [3.52, 6.88, 4.87], "O62": [9.04, 9.82, 9.95], "O63": [7.53, 8.25, 11.92], "Sr64": [7.97, 4.18, 5.0], "Sr65": [3.69, 2.02, 12.33], "Sr66": [10.15, 5.21, 7.72], "Sr67": [8.67, 10.24, 0.58], "Sr68": [9.08, 2.47, 1.73], "Sr69": [6.44, 10.2, 10.55], "Sr70": [2.88, 4.71, 5.82], "Sr71": [5.87, 6.55, 7.92], "Sr72": [1.45, 1.84, 8.29], "Sr73": [8.78, 0.91, 6.92], "Sr74": [6.44, 11.49, 3.05], "Sr75": [0.22, 8.78, 1.76], "Sr76": [10.63, 7.65, 10.56], "Sr77": [1.16, 4.5, 11.0], "Sr78": [7.72, 5.71, 11.25], "Sr79": [2.66, 0.68, 4.68], "Sr80": [0.17, 8.72, 6.07], "Sr81": [8.3, 8.18, 4.55], "Sr82": [3.26, 5.99, 1.32], "Sr83": [2.47, 9.2, 10.27], "Sr84": [4.75, 9.56, 6.96], "Ti85": [6.33, 5.07, 2.27], "Ti86": [11.11, 6.03, 4.12], "Ti87": [11.38, 2.72, 5.44], "Ti88": [0.38, 0.63, 0.08], "Ti89": [5.36, 6.47, 4.74], "Ti90": [2.29, 6.6, 8.41], "Ti91": [4.55, 3.09, 3.28], "Ti92": [6.87, 2.4, 11.86], "Ti93": [0.91, 3.57, 2.28], "Ti94": [6.06, 8.39, 1.34], "Ti95": [9.81, 5.61, 1.68], "Ti96": [2.75, 8.32, 4.05], "Ti97": [10.36, 0.39, 3.93], "Ti98": [4.26, 4.02, 9.63], "Ti99": [4.56, 1.1, 8.98], "Ti100": [6.92, 3.5, 8.09], "Ti101": [8.45, 8.73, 8.5], "Ti102": [3.23, 9.59, 1.41], "Ti103": [5.26, 1.64, 6.4], "Ti104": [10.87, 10.64, 9.9], "As105": [9.67, 2.36, 10.08]}}, "gap_in_hse06_ev": 4.63, "gap_in_r2scan_ev": 3.29, "levels": [{"charges": "+1/0", "above_valence_edge_in_hse06_ev": 3.97, "below_conduction_edge_in_hse06_ev": 0.66, "above_valence_edge_in_r2scan_ev": 3.0}, {"charges": "0/−1", "above_valence_edge_in_hse06_ev": 2.24, "below_conduction_edge_in_hse06_ev": 2.39, "above_valence_edge_in_r2scan_ev": 1.48}, {"charges": "+1/−1", "above_valence_edge_in_hse06_ev": 3.1, "below_conduction_edge_in_hse06_ev": 1.53, "above_valence_edge_in_r2scan_ev": 2.24}], "vertical_levels": [{"from_charge": "0", "to_charge": "+1", "above_valence_edge_in_hse06_ev": 1.89, "below_conduction_edge_in_hse06_ev": 2.74}, {"from_charge": "0", "to_charge": "−1", "above_valence_edge_in_hse06_ev": 4.44, "below_conduction_edge_in_hse06_ev": 0.19}, {"from_charge": "−1", "to_charge": "0", "above_valence_edge_in_hse06_ev": 0.46, "below_conduction_edge_in_hse06_ev": 4.17}], "u_by_charge_in_hse06_ev": {"0": -1.73}, "states_in_hse06": [{"charge": "+1", "unpaired_electrons": 0, "lowest_of_the_charges_tried_at_fermi_levels": "below 3.10 eV", "formation_energy_in_r2scan_ev": 4.34, "correction_included_in_hse06_ev": 0.11, "bonds_of_the_added_As": "O at 1.71, O at 1.75, O at 1.75, O at 1.83, O at 1.86 Å", "unpaired_electrons_tried_in_either_method": [0], "starts": {"HSE06": 1, "r²SCAN": 7}, "largest_force_ev_per_angstrom": 0.035, "relaxed_positions_of_atoms_that_moved_over_0.15_angstrom": {"O31": [9.96, 1.2, 11.37], "O33": [10.77, 3.52, 9.74], "O52": [8.26, 2.36, 8.95]}}, {"charge": "0", "unpaired_electrons": 1, "carriers": "on or beside the defect", "formation_energy_in_r2scan_ev": 7.34, "bonds_of_the_added_As": "O at 1.73, O at 1.88, O at 1.91, O at 1.98, O at 1.99 Å", "atoms_with_most_spin": [{"atom": "As105", "spin": 0.34}, {"atom": "O31", "spin": 0.14, "from_the_added_atom_angstrom": 2.0, "bonds": "As at 1.99, Ti at 2.12, Ti at 2.27, Sr at 2.60, Sr at 2.64 Å"}, {"atom": "O43", "spin": 0.13, "from_the_added_atom_angstrom": 1.9, "bonds": "Ti at 1.86, As at 1.91, Sr at 2.61, Sr at 2.79 Å"}, {"atom": "O18", "spin": 0.12, "from_the_added_atom_angstrom": 2.0, "bonds": "Ti at 1.87, As at 1.98, Sr at 2.53, Sr at 2.54 Å"}], "unpaired_electrons_tried_in_either_method": [1], "starts": {"HSE06": 1, "r²SCAN": 11}, "largest_force_ev_per_angstrom": 0.029, "relaxed_positions_of_atoms_that_moved_over_0.15_angstrom": {"O28": [7.64, 5.01, 7.29], "O33": [10.83, 3.4, 9.81], "O52": [8.42, 2.79, 8.7], "As105": [9.56, 2.26, 10.09]}}, {"charge": "−1", "unpaired_electrons": 0, "carriers": "on or beside the defect", "lowest_of_the_charges_tried_at_fermi_levels": "above 3.10 eV", "formation_energy_in_r2scan_ev": 8.82, "correction_included_in_hse06_ev": 0.05, "bonds_of_the_added_As": "O at 1.77, O at 1.80, O at 1.81 Å", "unpaired_electrons_tried_in_either_method": [0, 2], "starts": {"HSE06": 1, "r²SCAN": 27}, "largest_force_ev_per_angstrom": 0.013, "relaxed_positions_of_atoms_that_moved_over_0.15_angstrom": {"O1": [2.33, 9.8, 2.91], "O3": [3.29, 5.07, 8.26], "O5": [11.29, 9.47, 11.67], "O7": [7.03, 0.97, 0.85], "O12": [5.1, 3.5, 1.06], "O13": [1.73, 6.74, 10.07], "O14": [5.41, 9.62, 13.01], "O16": [0.35, 9.58, 8.55], "O17": [8.07, 5.13, 1.55], "O18": [10.29, 1.14, 9.08], "O20": [-0.33, 11.78, 5.25], "O24": [2.59, 8.29, 0.59], "O26": [4.41, 2.65, 4.89], "O27": [7.03, 2.58, 6.44], "O28": [7.62, 5.08, 7.31], "O29": [10.84, 0.0, 2.12], "O30": [6.54, 3.3, 3.09], "O31": [10.19, 0.83, 11.94], "O33": [11.24, 3.65, 9.23], "O35": [6.28, 11.7, 7.95], "O36": [0.78, 6.75, 7.43], "O37": [7.26, 9.06, 2.58], "O38": [3.3, 2.43, 9.65], "O42": [3.77, 0.98, 7.25], "O43": [7.93, 3.32, 11.64], "O46": [8.7, 0.9, 3.68], "O48": [4.4, 8.0, 3.11], "O49": [6.04, 4.76, 9.52], "O52": [8.57, 3.05, 8.83], "O55": [5.57, 0.25, 5.39], "O56": [1.57, 2.57, 6.03], "O61": [3.39, 6.85, 5.23], "Sr65": [3.52, 2.06, 12.18], "Sr67": [8.74, 10.08, 0.78], "Sr68": [8.87, 2.53, 1.69], "Sr69": [6.42, 10.18, 10.72], "Sr70": [3.04, 4.51, 5.71], "Sr71": [5.73, 6.61, 7.83], "Sr72": [1.53, 1.6, 8.21], "Sr73": [8.72, 0.92, 7.09], "Sr74": [6.4, 11.3, 3.02], "Sr75": [0.37, 8.69, 1.78], "Sr76": [10.8, 7.55, 10.33], "Ti88": [0.23, 0.72, 0.16], "Ti89": [5.24, 6.62, 4.69], "Ti91": [4.6, 3.03, 3.02], "Ti92": [6.63, 2.3, 12.09], "Ti94": [6.09, 8.27, 1.49], "Ti96": [2.85, 8.23, 4.17], "Ti99": [4.72, 1.14, 8.99], "Ti100": [6.98, 3.67, 8.09], "Ti102": [3.2, 9.77, 1.34], "Ti104": [10.8, 10.64, 10.1], "As105": [9.93, 2.69, 9.94]}}]}